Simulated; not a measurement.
{"formula": "ZrSe3", "space_group": "Cmcm", "property": "core-level binding energy in X-ray photoemission", "of": {"line": "Zr 3d5/2"}, "method": {"name": "HSE06 without the valence electrons' spin–orbit coupling, with a core electron taken out of one atom in a supercell of 32 atoms, and the valence electrons relaxed (ΔSCF)", "program": "dft", "known_error": "In our tests without moments, this calculation in HSE06 put 15 measured lines of elements past Ti too low by 0.4 to 2.8 eV, so only differences between one element's crystals should be set against measurements."}, "notes": ["The hole leaves the supercell charged. The DFT code adds 0.24 eV for its periodic images, with the electrons' permittivity of 6.2 to 11.0 that it gives in r²SCAN.", "Counted from the valence band's top, an energy tells as much of that top as of the atom's charge, and a spectrum that is counted from the Fermi level would lie higher.", "The energies are the calculation's own, with no measured line to set their scale. In the supercell, the DFT code's search for a lower state of the electrons was off. Satellites, vibrations and surfaces are left out."], "caution": "The crystal's structure or ground state is in some doubt; see the notes after the results.", "structure": {"cell": {"a": 5.436, "b": 19.131, "c": 3.763}, "sites": [["Zr", "4c", 0, 0.173, 0.25], ["Se", "4c", 0, 0.7232, 0.25], ["Se", "8g", 0.2162, 0.9121, 0.25]], "relaxed_in": "r²SCAN+rVV10", "starting_structure": "a calculated one from the Alexandria database"}, "values": {"binding_energy_from_the_valence_band_top_eV": 178.96, "counted_from": "the valence band's top"}, "ground_state": {"method": "r²SCAN+rVV10", "program": "dft", "energy_above_hull_meV_per_atom": 6, "magnetic_order": "none"}, "notes_on_the_results": {"notes": ["The same calculation in plain r²SCAN gives 180.44 eV. Part of that difference is the core's own, and alike in all of the element's crystals.", "The remaining notes are on the crystal's structure and ground state.", "The crystal lies 6 meV per atom above another structure of this formula, a measured one (COD 1538873) in space group P2_1/m.", "At its size, the gap in r²SCAN+rVV10 is typically 20 to 40% too narrow, by our tests, and can be under half the real one."]}, "run_times": {"this_property": ["HSE06 single point (8 atoms, 48 k-points): 13 s on 16 vCPUs (Intel Xeon).", "r²SCAN DFPT permittivity and Born charges with their ground state (8 atoms, 160 k-points, 540-point k-mesh for the density and further k-points of its own for the field's response): 51 s on 16 vCPUs (AMD EPYC).", "pydefect, image-charge correction: 2 s on 4 vCPUs (Intel Xeon).", "HSE06 ΔSCF core-level binding energy from a ground state and a spin-polarised core-hole run (32 atoms, 12 k-points): 15 min on 32 vCPUs (Intel Xeon).", "r²SCAN+rVV10 single point (8 atoms, 48 k-points): 14 s on 4 vCPUs (Intel Xeon).", "r²SCAN single point (8 atoms, 48 k-points): 13 s on 4 vCPUs (Intel Xeon).", "r²SCAN ΔSCF core-level binding energy from a ground state and a spin-polarised core-hole run (32 atoms, 12 k-points): 66 s on 16 vCPUs (AMD EPYC).", "Together these used 8.6 vCPU-hours."]}}